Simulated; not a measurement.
{"formula": "YNiGa", "space_group": "Pnma", "property": "optical response and colour of a metal", "method": {"name": "r²SCAN", "program": "dft", "known_error": "In our tests on 21 metals, its reflectance near 633 nm missed the measured one by 4 percentage points in the median, but by 19 to 28 in copper, TiN and AuAl₂, and in an earlier test by 38 in VN."}, "notes": ["The spectrum is that of independent particles, without local fields or spin–orbit coupling. The free electrons' damping isn't calculated, but taken as 0.1 eV. The transitions between bands are smeared by 0.1 eV, and their lifetimes, which would smooth peaks and dips, are left out.", "A reflectance is a flat surface's at normal incidence, and the colour is that of its mirror reflection in daylight. They and ε are means over polarisations. The film is free-standing and has that mean ε, and the sunlight is AM1.5G. The sphere is far smaller than the wavelength, and a value for a range is a mean over photon energy.", "The lowest plasmon is taken as the first energy at which ε₁ rises through zero with an ε₂ under 2, or under 5 if that zero is sharp. The strongest peak of energy loss can lie far higher. Over 8 eV ε₁ often grazes zero, so the plasmon can be many eV wide, and another zero could have counted. Its energy hasn't been tested against measurement."], "caution": "The crystal's structure or ground state is in some doubt; see the notes after the results.", "values": {"unscreened_plasma_energy_of_free_electrons_eV": 3.49, "least_unscreened_plasma_energy_over_polarisations_eV": 2.86, "polarisation_of_plasmon_and_onset": "along b", "lowest_plasmon_eV": 14.06, "interband_onset_eV": null, "reflectance_percent": {"450 nm": 45, "550 nm": 52, "633 nm": 57, "650 nm": 57}, "permittivity_at_633_nm": {"ε1": -3.3, "ε2": 18}, "interband_ε2": {"0.5 eV": 84, "0.75 eV": 56, "1 eV": 32, "1.25 eV": 21, "1.5 eV": 21, "2 eV": 18, "3 eV": 11, "5 eV": 6.8}, "plasmonic_quality_−ε1/ε2_at_633_nm": 0.18, "colour_CIELAB": {"L*": 77, "a*": 3, "b*": 7, "C*": 7}, "sunlight_absorbed_by_an_opaque_piece_percent": 41, "daylight_through_a_10_nm_film_percent": 30, "width_of_hyperbolic_range_eV": 0.0, "absorption_of_a_small_sphere_in_water_um2_per_um3": {"400 to 700 nm": 20, "700 to 1350 nm": 6.1}, "mean_interband_ε2_from_800_to_2500_nm": 39}, "structure": {"cell": {"a": 6.901, "b": 4.292, "c": 7.221}, "sites": [["Y", "4c", 0.0163, 0.25, 0.199], ["Ni", "4c", 0.298, 0.25, 0.9108], ["Ga", "4c", 0.182, 0.25, 0.582]], "relaxed_in": "r²SCAN", "starting_structure": "a calculated one from the Materials Project"}, "ground_state": {"method": "r²SCAN", "program": "dft", "energy_above_hull_meV_per_atom": 0, "magnetic_order": "none"}, "notes_on_the_results": {"notes": ["The free electrons' plasma energy is 3.49 eV (3.6 along a, 4.0 along b and 2.9 along c). The plasmon is given for light polarised along b, where the crystal conducts best. That polarisation's ε₁ first rises through zero at 2.35 eV, but with an ε₂ of 7.9 that is too damped to count as a plasmon. The lowest zero that is sharp, or has little loss, is the plasmon at 14.06 eV.", "For light polarised along b, the ε₂ of the transitions between bands is already over 1 at 0.3 eV, the lowest energy that is looked at, so no onset is given. A clear window, in which it stays under 1 just above the plasmon, is looked for only where the plasmon lies under 5 eV.", "At 633 nm, depending on the polarisation, it reflects 58% along a, 55% along b and 58% along c, a contrast of 3 points.", "The absorption of a small sphere of it in water has no strong, clear peak between 0.5 and 5 eV, but rises to 74 μm² per μm³ by 5 eV. The sphere's plasmon needs ε₁ near −3.5 and a small ε₂.", "From 3.79 eV to 5.35 eV, ε₁ is negative for one polarisation and positive for another, and that is the widest of several such stretches. But to count as hyperbolic it has to be larger in size than ε₂ in both, and no such range is 0.05 eV wide. Within that stretch it comes nearest at 4.49 eV, where ε is −1.9 + 8.1i along a, 1.8 + 7.8i along b and −1.9 + 8.1i along c.", "The remaining notes are on the crystal's structure and ground state.", "Learned potentials relaxed some other structures of this formula and put them higher, and DFT didn't calculate them, so one may still be lower."]}, "run_times": {"this_property": ["r²SCAN single point with independent-particle optics (12 atoms, 300 k-points, 103 empty bands): 42 min on 4 vCPUs (AMD EPYC)."]}}